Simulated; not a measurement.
{"property": "capture of carriers at a defect's level", "host": "crystalline InGaZnO₄, with Ga and Zn ordered in rows", "formula": "InGaZnO4", "space_group": "P2/m", "defect": "N on a site of O next to Zn on a site of Ga", "symbol": "N_O–Zn_Ga", "level": "(0/-1)", "lies_on": "site 1 of O's 4 kinds (2 Ga and 2 Zn at a mean 1.99 Å in the crystal)", "series": ["Capture at the levels of N_O–Zn_Ga in crystalline InGaZnO₄, with Ga and Zn ordered in rows", "Capture at the (0/-1) level of N_O in crystalline InGaZnO₄, with Ga and Zn ordered in rows, alone and with a neighbouring defect", "Capture at the (0/-1) level of Zn_Ga in crystalline InGaZnO₄, with Ga and Zn ordered in rows, alone and with a neighbouring defect"], "method": "Every value is calculated by DFT, and not measured, in our plane-wave PAW DFT code. Each is under its method's name: the screened hybrid HSE06; DD-r²SCAN, which is r²SCAN with a share of 1/ε∞ = 0.247 of unscreened exact exchange; the middle-range hybrid HISS; or plain r²SCAN, whose gap is too narrow. The cell has 168 sites, on r²SCAN's lattice, with one mean-value k-point and smooth cutoffs centred on 510 eV (HSE06 and HISS) and 540 eV (DD-r²SCAN and r²SCAN). Each charge's start came from a search of many sites, shapes and spins in r²SCAN and HSE06, on an earlier build. HSE06 relaxed those starts. To find two states that a downhill path joins, one charge's structure is then given the other charge and relaxed. Each method relaxed both states at those spins, and followed each along the line through the minima, with closed shells kept unpolarised. Lower electronic states were searched for at both minima's structures, and not at the other points. The points take a looser SCF tolerance than the default, which moved a test's energy by under 0.2 meV. Where the carrier leaves its orbital on the defect, the difference of the two curves is extended as a straight line. Levels have Kumagai and Oba's correction (Phys. Rev. B 89, 195205), and count from that method's own band edges. The ions beyond the cell are added, as a second vibration that a point charge displaces, to the relaxation energies, Huang–Rhys factors, light, barriers and cross-sections. Cross-sections follow Alkauskas, Yan and Van de Walle (Phys. Rev. B 90, 075202), on each method's anharmonic curves. All take HSE06's electron–phonon coupling with the bands within 26 meV of the edge, uncorrected for the cell's charge, and a point charge's Sommerfeld factor at HSE06's harmonic mean mass. That analysis is by our own code. There is no spin–orbit coupling, dispersion term, vibrational entropy or narrowing of the gap by vibrations.", "lab_check": {"result": "This kind missed most of the marks that were set before it was compared with measurements. Only its levels passed. The figures are HSE06's, mostly for Si, Ge and GaN, and no gate oxide or silicon nitride was checked.", "levels": "Passed in HSE06 and DD-r²SCAN, and missed in the other two. 55 of 57 were found, and missed by 0.13 eV on average (10% of the gap), and by up to 0.67. DD-r²SCAN's missed by 0.13, HISS's by 0.18 and r²SCAN's by 0.28. Differences within a host missed by 0.14 eV, which is 90% of their mean size, though those over 0.2 eV had the right sign in 93% of pairs. The only three in oxides (Ga₂O₃ and ZnO) were all about 0.4 eV too shallow (34 to 71% of their depth). HSE06's gaps of GaN and AlN are 8% too narrow, and the other hybrids' 5 to 16% too wide. Oxides' gaps may be further off.", "relaxation_energies": "Missed. 20 were too large by 0.17 eV on average (53% of the measured mean), as an offset and not a factor, and the other hybrids' were larger still. In GaN about 0.07 eV of that comes from how the measured ones are defined. Changes within a host were good to 28%, and those over 0.1 eV had the right sign in 96% of pairs. Ten phonon energies were 37% too low, largely as they leave out the ions beyond the cell.", "light": "Missed. All 16 energies were too low, by 0.45 eV on average (17%; DD-r²SCAN's missed by 12% and HISS's by 11%) and by up to 1.3 in ZnO, though changes over 0.2 eV within a host all had the right sign. Ten widths in GaN were within 11% on average, but their order was unreliable.", "cross_sections": "Missed badly. 30 of 44 got a value. The 16 that release under three times their relaxation energy were off by a median factor of 10, and by up to 10⁵. The other 14 were off by a median factor of about 6,000, and by up to 10¹⁰ or more, nearly all too low, as were all 7 at attractive centres.", "barriers": "Missed. The cross-sections' own had a value for only 11, which missed by 0.02 eV on average, or as much as their size. Of the 16 classical barriers on the curves, 8 were under 0.1 eV, and the rest were 0.12 to 2.3 eV. So a high barrier or a small cross-section here doesn't show that the real capture is slow."}, "known_error": "A random sample, of 69 levels of 25 defects, was repeated in HSE06 in a cell about twice as large, at one k-point. In gaps over 2 eV the levels moved by 0.3% of the gap on average, the relaxation energies by 1.5% of their mean and the barriers by 5% of theirs. In narrower gaps those were 1.3%, 7% and 27%, the last mostly in a few cases. Cross-sections typically moved under twofold, but at worst by over 10⁵ (in Ge). By the later, fuller set of those repeats, about one in nine distances between the minima, and one in seven Huang–Rhys factors, moved by 10% or more. Searching 26 crossings in all coordinates changed their barriers by about 20% of their mean, and lowered 5 by over 0.1 eV. In a small cell, VASP's HSE06 repeated 172 sums of the two relaxation energies to 0.3% of their mean in the wider gaps, and to 0.5% in the narrower. In one more it ended in another electronic state, and was 55% higher. A barrier that rests on an extended curve is rough. Searching 61 defects again, with three times the random moves, found a lower state at 7 of their 183 stable charges (4%).", "definitions": "Q is the mass-weighted distance along the straight line from the higher charge's minimum (x = 0) to the lower's (x = 1). A charge's relaxation energy is its energy at the other's structure above its own minimum. Its phonon energy is from the cell's curvature along Q about that minimum, and its Huang–Rhys factor counts the phonons in its relaxation. A barrier on the curves is the least classical energy at which the two states meet, with the carrier at its band's edge. Tunnelling or a crossing off the line can make a real activation energy far lower, and a repulsive centre's field adds to it. Marcus's is (released − λ)²/4λ, for the mean relaxation energy λ, where the two are within twofold. A capture is inverted if it releases more than the final charge's relaxation energy. Light's energies are vertical ones, between the level and that band's edge. They're given where they lie in the gap and both charges keep the carrier on the defect, and don't show that it glows. A width is at half height, for a Gaussian. It takes one vibration along the line for all those in the cell, and so is narrower than they would give wherever soft and stiff ones both take part. A cross-section is for direct capture by many phonons alone, into one final structure, and is the coefficient over √(3kT/m), with the density-of-states mass. It leaves out capture through excited or hydrogen-like states, other vibrations, Auger capture and light, so a real one can be far larger. The carrier is taken to be in its band, though many oxides trap holes by themselves. A host's atom between the sites, with an empty site beside it, has sometimes just swung aside by about 1 Å, with its bonds whole. A small v is a vacancy.", "notes_with_values_in_HSE06_unless_they_name_another_method": ["Some of these results are doubtful; see the notes after them."], "band_gap_eV": {"HSE06": 3.02, "DD-r²SCAN": 4.08, "HISS": 4.04, "r²SCAN": 1.79}, "level_above_valence_band_eV": {"HSE06": 1.27, "DD-r²SCAN": 1.85, "HISS": 1.76, "r²SCAN": 0.63}, "distance_between_the_minima_u½Å": {"HSE06": 2.1, "DD-r²SCAN": 2.3, "HISS": 2.5, "r²SCAN": 1.64}, "longest_move_of_an_atom_Å": {"HSE06": 0.11, "DD-r²SCAN": 0.13, "HISS": 0.15, "r²SCAN": 0.1}, "part_of_each_relaxation_energy_from_ions_beyond_the_cell_eV": 0.26, "states": [{"charge": 0, "net_spin_μB": 2, "structure_in_HSE06": "One N lies on a 4-fold site of O, with 1 Ga at 1.96 Å and 2 Zn at 2.04 to 2.05 Å. One Zn lies on a 5-fold site of Ga, with 4 O at 1.94 to 2.00 Å. Those two atoms are 2.57 Å apart.", "relaxation_energy_eV": {"HSE06": 0.73, "DD-r²SCAN": 0.83, "HISS": 0.94, "r²SCAN": 0.52}, "phonon_energy_meV": {"HSE06": 30, "DD-r²SCAN": 30, "HISS": 30, "r²SCAN": 30}, "Huang_Rhys_factor": {"HSE06": 19.0, "DD-r²SCAN": 23.0, "HISS": 26.0, "r²SCAN": 12.0}}, {"charge": -1, "net_spin_μB": 1, "structure_in_HSE06": "One N lies on a 4-fold site of O, with 1 Ga at 1.88 Å and 2 Zn at 1.94 Å. One Zn lies on a 5-fold site of Ga, with 4 O at 1.97 to 1.99 Å and 1 N at 2.50 Å. Those two atoms are 2.50 Å apart.", "relaxation_energy_eV": {"HSE06": 0.85, "DD-r²SCAN": 0.97, "HISS": 1.1, "r²SCAN": 0.6}, "phonon_energy_meV": {"HSE06": 34, "DD-r²SCAN": 34, "HISS": 35, "r²SCAN": 32}, "Huang_Rhys_factor": {"HSE06": 21.0, "DD-r²SCAN": 24.0, "HISS": 28.0, "r²SCAN": 14.0}}], "electron_capture": {"reaction": "N_O–Zn_Ga(0) + e⁻ → N_O–Zn_Ga(-1)", "centre": "neutral", "energy_released_eV": {"HSE06": 1.75, "DD-r²SCAN": 2.23, "HISS": 2.28, "r²SCAN": 1.16}, "Marcus's_barrier_eV": {"HSE06": 0.3, "DD-r²SCAN": 0.49, "HISS": 0.39, "r²SCAN": 0.16}, "emitted_light_eV": {"HSE06": 0.9, "DD-r²SCAN": 1.26, "HISS": 1.19, "r²SCAN": 0.57}, "its_width_at_0_K_eV": {"HSE06": 0.47, "DD-r²SCAN": 0.49, "HISS": 0.51, "r²SCAN": 0.41}, "absorbed_light_that_frees_the_carrier_eV": {"HSE06": 2.47, "DD-r²SCAN": 3.06, "HISS": 3.22, "r²SCAN": 1.68}, "doubts_on_the_cross_section": "The coupling along the line is very weak, as it is where symmetry forbids it, so other vibrations, or a band just past the edge, may carry the capture. With the coupling at N_O–Zn_Ga(0) instead, HSE06 gives 4.6e-22 cm².", "direct_multiphonon_cross_section_at_300_K_cm²": {"HSE06": 3.1e-20, "DD-r²SCAN": 8.1e-22, "HISS": 4.7e-21, "r²SCAN": 2.6e-19}, "its_range_among_the_hybrids_in_decades": 1.6, "in_HSE06": {"coupling_eV_per_u½Å": 0.001, "coupling_taken_at": "N_O–Zn_Ga(-1)", "Sommerfeld_factor_at_300_K": 1.0, "coefficient_at_300_K_cm³_per_s": 7.3e-13, "cross_section_cm²": {"150 K": 9.6e-21, "450 K": 8.5e-20}, "its_activation_energy_near_300_K_eV": 0.06}}, "hole_capture": {"reaction": "N_O–Zn_Ga(-1) + h⁺ → N_O–Zn_Ga(0)", "centre": "attractive", "energy_released_eV": {"HSE06": 1.27, "DD-r²SCAN": 1.85, "HISS": 1.76, "r²SCAN": 0.63}, "barrier_rests_on_an_extended_curve_in": "DD-r²SCAN and r²SCAN", "barrier_on_the_curves_eV": {"r²SCAN": 0.01}, "Marcus's_barrier_eV": {"HSE06": 0.08, "DD-r²SCAN": 0.25, "HISS": 0.13, "r²SCAN": 0.0}, "emitted_light_eV": {"HSE06": 0.55, "DD-r²SCAN": 1.02, "HISS": 0.82, "r²SCAN": 0.11}, "its_width_at_0_K_eV": {"HSE06": 0.41, "DD-r²SCAN": 0.43, "HISS": 0.45}, "absorbed_light_that_frees_the_carrier_eV": {"HSE06": 2.12, "DD-r²SCAN": 2.82, "HISS": 2.86, "r²SCAN": 1.22}, "doubts_on_the_cross_section": "An attractive centre often captures much faster through its hydrogen-like states. A value over 2.1e-14 cm² passes what s-wave scattering allows at 300 K, so it only shows that the capture is very fast.", "direct_multiphonon_cross_section_at_300_K_cm²": {"HSE06": 8.3e-15, "DD-r²SCAN": 2.2e-17, "HISS": 8e-16, "r²SCAN": 1e-13}, "its_range_among_the_hybrids_in_decades": 2.6, "in_HSE06": {"coupling_eV_per_u½Å": 0.021, "coupling_taken_at": "N_O–Zn_Ga(0)", "Sommerfeld_factor_at_300_K": 18.0, "coefficient_at_300_K_cm³_per_s": 6.7e-08, "cross_section_cm²": {"150 K": 9.2e-15, "450 K": 9.7e-15}, "its_activation_energy_near_300_K_eV": 0.01}}, "agreement_between_methods": {"the_level_lies": {"in the gap's lower half": "HSE06, DD-r²SCAN, HISS and r²SCAN"}, "the_lower_barrier_on_the_curves_is": {"the hole's": "HSE06 and r²SCAN", "the electron's": "DD-r²SCAN", "neither, within 0.05 eV or both too high": "HISS"}, "the_electron's_capture_is": {"inverted": "HSE06, DD-r²SCAN, HISS and r²SCAN"}, "the_hole's_capture_is": {"inverted": "HSE06, DD-r²SCAN, HISS and r²SCAN"}, "range_of_λ_among_the_hybrids_as_percent_of_its_mean": 26}, "atoms_in_HSE06": {"orbital_that_takes_the_carrier": "By Löwdin's projections at x = 0.5 and one k-point, which can make like atoms differ, it has 54% on N1 (mostly p), 6% on O4 (mostly p), 6% on O3 (mostly p), 5% on O6 (mostly p), 5% on Zn3 (mostly d) and 5% on O7 (mostly p), and 2% on the half of the atoms that is furthest from the defect.", "bonds_and_near_distances_that_change_most_Å_from_0_to_-1": ["Zn2–O3 2.151 → 2.261", "Zn3–O4 2.146 → 2.255", "Zn3–N1 2.049 → 1.942", "Zn2–N1 2.045 → 1.941", "Ga1–N1 1.956 → 1.882", "Zn3–O6 1.994 → 2.048"], "columns": "atom | place at x = 0, in Å from the defect's middle | move to x = 1, in Å | moments at x = 0 and 1, in μB | Bader charges likewise", "nearest_atoms": ["N1 | 0.01 0.01 -1.28 | -0.01 -0.01 0.02 | 1.33 0.73 | -0.82 -1.20", "Zn1 | -0.01 -0.01 1.28 | -0.01 -0.01 -0.05 | 0.03 0.04 | 1.33 1.34", "O1 | -0.02 -0.01 3.22 | 0.00 0.00 -0.01 | 0.00 0.00 | -1.32 -1.32", "Ga1 | 1.71 0.98 -1.32 | -0.07 -0.04 0.02 | 0.04 0.02 | 1.95 1.93", "O2 | 1.62 0.94 0.71 | 0.01 0.00 0.04 | 0.04 0.04 | -1.31 -1.32", "O3 | -1.67 0.99 0.78 | -0.03 0.02 0.11 | 0.07 0.02 | -1.30 -1.32", "O4 | 0.03 -1.94 0.78 | 0.01 -0.03 0.10 | 0.07 0.02 | -1.29 -1.32", "Zn2 | -1.80 0.94 -1.36 | 0.11 -0.01 0.00 | 0.09 0.03 | 1.35 1.31", "Zn3 | -0.08 -2.04 -1.36 | 0.04 0.10 -0.01 | 0.09 0.03 | 1.36 1.31", "O5 | 1.66 0.96 -3.29 | 0.00 0.00 -0.01 | 0.02 0.02 | -1.32 -1.32", "O6 | -0.07 -1.94 -3.36 | 0.00 -0.04 -0.07 | 0.07 0.02 | -1.28 -1.30", "O7 | -1.72 0.91 -3.36 | -0.03 0.01 -0.06 | 0.07 0.02 | -1.28 -1.30"]}, "curves_in_HSE06": {"columns": "x | Q in u½Å | the cell's energy in eV above its own minimum, of N_O–Zn_Ga(0) | of N_O–Zn_Ga(-1). Brackets mark a point that the curve leaves out, as one charge's electrons are changing their state there or before it, and a dash one that wasn't obtained.", "points": ["-2.30 | -4.82 | 2.598 | –", "-1.69 | -3.55 | 1.401 | (3.885)", "-1.11 | -2.33 | 0.603 | 2.515", "-0.54 | -1.14 | 0.143 | 1.372", "0.00 | 0.00 | 0.000 | 0.585", "0.25 | 0.53 | 0.030 | 0.331", "0.50 | 1.05 | 0.118 | 0.148", "0.75 | 1.58 | 0.264 | 0.037", "1.00 | 2.10 | 0.464 | 0.000", "1.49 | 3.12 | 0.998 | 0.144", "1.99 | 4.18 | (1.682) | 0.606", "2.50 | 5.24 | – | 1.407", "3.02 | 6.34 | – | 2.608"]}, "host_crystal": {"primitive_cell_Å": ["6.6346 0.0248 0.0275", "-1.6479 2.8543 0.0000", "1.6985 0.9806 8.6074"], "supercell_matrix": [[-2, -3, 1], [0, 3, -1], [-1, -3, -1]], "nearest_image_Å": 13.2, "means_over_directions_in_r²SCAN": {"optical_permittivity": 4.05, "static_permittivity": 11.9, "mean_longitudinal_optical_phonon_meV": 70}, "masses_of_one_band_and_valley_in_HSE06": {"electron": {"density_of_states": 0.25, "harmonic_mean": 0.25}, "hole": {"density_of_states": 2.1, "harmonic_mean": 1.7}}}, "notes_on_the_results": {"notes_with_values_in_HSE06_unless_they_name_another_method": ["N_O–Zn_Ga(0) is never the lowest charge (a negative U), by at least 0.34 eV: +2 and -1 are equal at 1.57 eV from the valence band's edge, though their lowest states and its own aren't all on one kind of site.", "This N_O–Zn_Ga(-1) lies 0.04 eV above the lowest that was found at that charge, which lies on site 3 of O's 4 kinds (2 Ga and 2 Zn at a mean 2.03 Å in the crystal). The level between the two charges' lowest states, which needs a change of site, is at 1.23 eV from the valence band's edge.", "In the search for starts this pair at -1 lay above its separated parts at every Fermi level, so there it isn't bound, and would last only while they can't move."]}, "run_times": ["HSE06 relaxation and search for lower electronic states in our DFT code, 3 runs (168 atoms): 29 to 36 s each on one H100.", "HSE06 in our DFT code: both charges' relaxations, the points of both curves, and the searches for lower electronic states (168 atoms): 317 s on one H100.", "HSE06 relaxation of the perfect supercell, and band edges in the primitive cell, in our DFT code (168 atoms): 20 s on one H200.", "HSE06 electron–phonon couplings with the band edges in our DFT code (168 atoms): 205 s on one H100.", "DD-r²SCAN in our DFT code: both charges' relaxations, the points of both curves, and the searches for lower electronic states (168 atoms): 346 s on one H100.", "DD-r²SCAN relaxation of the perfect supercell, and band edges in the primitive cell, in our DFT code (168 atoms): 27 s on one H200.", "HISS in our DFT code: both charges' relaxations, the points of both curves, and the searches for lower electronic states (168 atoms): 399 s on one H100.", "HISS relaxation of the perfect supercell, and band edges in the primitive cell, in our DFT code (168 atoms): 41 s on one H200.", "r²SCAN in our DFT code: both charges' relaxations, the points of both curves, and the searches for lower electronic states (168 atoms): 1,297 s on 32 vCPUs (Intel Xeon 6975P-C).", "r²SCAN relaxation of the perfect supercell, and band edges in the primitive cell, in our DFT code (168 atoms): 18 s on 32 vCPUs (AMD EPYC)."]}